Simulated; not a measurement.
{"material": "amorphous Si₅₈Y₃₀B₁₂ oxide", "family": "silicate glasses and oxynitrides", "design": {"base": "Si", "second": "B", "second_percent": 12, "third": "Y", "third_percent": 30, "fourth": null, "fourth_percent": 0, "nitrogen": 0}, "nominal_atomic_percent": {"B": 4.3, "O": 64.16, "Si": 20.79, "Y": 10.75}, "method": "The learned potential PET-MAD-S 1.6 cooled 6 melts of about 101 atoms (starting temperature 4300 to 4500 K) at 120 K/ps, with its pressure corrected to DFT's, to 45% of their starting temperature, and then to 300 K in a few ps. r²SCAN+rVV10 then relaxed each glass's atoms and volume at 0 K. Springs kept the hot anions from pairing. So fast a quench leaves more disorder than a real glass has, and the composition may really crystallise or unmix. VASP then calculated the cells in r²SCAN+rVV10 at one k-point, without spin. A cell counts as relaxed if no force is over 0.15 eV/Å. A learned potential proposes how the ions follow a strain or a field, and directions in which it slides are pinned. That can leave one cell's modulus a fifth too high. The moduli are Voigt's averages, an upper bound. Neighbours are counted within 1.32 times the cation's usual distance to its three nearest anions, and their means are over the cations. The mean bond length averages each kind of bond's median. The formation energy is from the elements' crystals and molecules, whose runs had their own cutoff and k-meshes, with no correction. The electrons' responses are plain r²SCAN's. The spectrum is of independent electrons on a finer mesh, with the empty bands raised by HSE06's shift. Tauc's line is fitted where α is 30,000 to 200,000 per cm, and no gap is given where it ends well below the cells' lowest transitions. The index is at 633 nm, from ε∞ in a finite field, with that spectrum's dispersion.", "check_against_measurements": {"summary": "Against measurements on dense films and bulk glasses of oxides and oxynitrides, this method's mean error, and its root-mean-square error in a change, were: density 1% low and 5% (45 cases); Young's modulus 18% low and 21% (29 cases); index 1% high and 3% (34 cases); dielectric constant κ 3% low and 37% (76 cases); Tauc gap 13% low and 23% (31 cases, and 1 with no value). Over amorphous materials of all sorts, they were 1% high and 2% for 50 bond lengths, and 1% high and 13% for 53 coordination numbers. No formation energy or thermal conductivity was compared.", "properties": {"density": {"bar": "met", "least_change_taken_as_resolved": "12%"}, "Young's modulus": {"bar": "missed, with an error in a change of 21% (23% among films), against a bar of 11% and 64% for predicting no change", "least_change_taken_as_resolved": "26%"}, "refractive index": {"bar": "missed, with an error in a change of 4.1% among films, against a bar of 3.5% and 19% for predicting no change", "least_change_taken_as_resolved": "7%"}, "dielectric constant κ": {"bar": "missed, with an error in a change of 37% (45% among films), against a bar of 15% and 90% for predicting no change", "least_change_taken_as_resolved": "57%"}, "Tauc gap": {"bar": "missed, with an error in a change of 23%, against a bar of 9% and 39% for predicting no change", "least_change_taken_as_resolved": "26%"}, "mean bond length": {"bar": "missed, with an error in a change of 2.7% among films, against a bar of 2% and 22% for predicting no change", "least_change_taken_as_resolved": "4%"}, "mean coordination number": {"bar": "missed, with an error in a change of 13% (15% among films), against a bar of 10% and 69% for predicting no change", "least_change_taken_as_resolved": "17%"}}}, "density_g_per_cm3": {"mean": 3.21, "standard_error": 0.061, "cells": 6}, "youngs_modulus_gpa": {"mean": 74.607, "standard_error": 2.86, "cells": 6}, "refractive_index": {"mean": 1.65, "standard_error": 0.016, "cells": 4}, "static_dielectric_constant": {"mean": 7.802, "standard_error": 0.603, "cells": 4}, "tauc_gap_ev": {"mean": 6.759, "standard_error": 0.045, "cells": 4}, "mean_coordination": {"mean": 4.633, "standard_error": 0.054, "cells": 6}, "mean_bond_length_angstrom": {"mean": 1.898, "standard_error": 0.01, "cells": 6}, "formation_energy_ev_per_atom": {"mean": -3.185, "standard_error": 0.011, "cells": 6}, "reuss_lower_bound_on_youngs_modulus_gpa": 66.237, "neighbours": {"B": {"O": {"number": 3.077, "median_distance_angstrom": 1.377}}, "O": {"B": {"number": 0.205, "median_distance_angstrom": 1.377}, "Si": {"number": 1.295, "median_distance_angstrom": 1.625}, "Y": {"number": 1.09, "median_distance_angstrom": 2.321}}, "Si": {"O": {"number": 4.008, "median_distance_angstrom": 1.625}}, "Y": {"O": {"number": 6.439, "median_distance_angstrom": 2.321}}}, "spectrum": {"note": "Near and below the gap it includes the defect states that so fast a quench leaves.", "photon_energy_ev": [5.8, 6.3, 6.8, 7.3, 7.8, 8.3, 8.8, 9.3, 9.8], "epsilon_2": [0.001, 0.015, 0.052, 0.179, 0.525, 1.164, 1.731, 2.223, 2.494]}, "notes_on_the_results": {"remarks": ["HSE06's highest filled and lowest empty levels at Γ, which may be a defect's, lie 5.58, 6.08, 5.96, 6.15 eV apart in the cells. It puts the six levels on each side of the gap 1.20 eV further apart, on average, than r²SCAN does.", "Tauc's line is fitted to the cells' mean r²SCAN spectrum of independent electrons, raised by that much, where α is 30,000 to 200,000 cm⁻¹. α first reaches 10,000 cm⁻¹ at 6.85 eV and 100,000 cm⁻¹ at 7.80 eV.", "The cells' own indices are 1.687, 1.628, 1.667, 1.618, and those cells' mean density is 3.255 g/cm³."]}, "run_times": ["melt and quench on the learned potential PET-MAD-S 1.6 (with VASP's single points, to correct its pressure), 6 runs (98 to 103 atoms): 6,196 to 7,211 s each on 4 vCPUs (AMD EPYC).", "r²SCAN+rVV10 relaxation in VASP, 6 runs (98 to 103 atoms): 332 to 748 s each on 16 vCPUs (AMD EPYC, Intel Xeon).", "r²SCAN response to a field in VASP, 4 runs (98 to 103 atoms): 1,384 to 1,997 s each on 16 vCPUs (AMD EPYC, Intel Xeon).", "r²SCAN+rVV10 force constants in VASP, 4 runs (98 to 103 atoms): 618 to 797 s each on 16 vCPUs (AMD EPYC).", "r²SCAN+rVV10 elastic constants in VASP, 6 runs (98 to 103 atoms): 671 to 1,263 s each on 16 vCPUs (AMD EPYC, Intel Xeon).", "HSE06 levels in VASP, 4 runs (98 to 103 atoms): 152 to 240 s each on 16 vCPUs (AMD EPYC, Intel Xeon).", "r²SCAN optical spectrum in VASP, 4 runs (98 to 103 atoms): 650 to 972 s each on 16 vCPUs (AMD EPYC).", "r²SCAN response to a field in VASP (again, by damped steps, as the Born charges had missed their sum rule) (98 atoms): 3,608 s on 16 vCPUs (AMD EPYC)."]}